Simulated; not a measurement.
{"formula": "Cd2ZnS3", "space_group": "Imm2", "property": "point defect", "of": {"defect": "Cd on Zn's site"}, "method": {"name": "DD-RSH-CAM supercell at one k-point, with the atoms held where r²SCAN left them after a search in PBEsol, and corrected for its size", "program": "VASP 6.6.1, with our DFT code for the band gap and the permittivities, and pydefect 0.10.1 for the correction"}, "notes": ["Charges from +2 to −2 were calculated, in a supercell of 48 atoms whose images lie 9.9 Å apart. There, at one mean-value k-point, away from Γ, VASP relaxed 17 defect structures with PBEsol, and then, with r²SCAN, the best at each charge that the defect held. A relaxation stops, often at its first step in the second functional, once it is predicted to gain under 4 meV more in the first or 8 meV in the second, and that gain is counted. One that runs out of steps may have up to 50 meV left. The size correction (after Kumagai and Oba) uses a static permittivity of 8.9 to 9.2 by axis.", "An electron that might trap itself beside it wasn't sought. This Cd has no valence electron left to give once the defect's charge is 0, so at +2 the further holes are on the host's atoms. Only the nearest neighbours are listed, so longer bonds may be left out.", "The remaining notes are on the crystal's structure and ground state.", "The gap in r²SCAN is typically 20 to 30% too narrow, by our tests."], "caution": "Some of these results are doubtful; see the notes after them.", "values": {"host_band_gap_eV": 2.96, "stable_charges": [2, 0], "further_charges_may_be_stable": true, "transition_levels": [{"charges": "+2/0", "above_valence_band_eV": 0.07, "below_conduction_band_eV": 2.89}]}, "structure": {"cell": {"a": 4.013, "b": 12.119, "c": 5.743}, "sites": [["Cd", "4d", 0, 0.3368, 0], ["Zn", "2a", 0, 0, 0.0013], ["S", "2b", 0, 0.5, 0.7219], ["S", "4d", 0, 0.1578, 0.7689]], "relaxed_in": "r²SCAN", "starting_structure": "a calculated one from the Alexandria database"}, "ground_state": {"method": "r²SCAN", "program": "our DFT code", "energy_above_hull_meV_per_atom": 12, "magnetic_order": "none"}, "notes_on_the_results": {"notes": ["VASP then ran DD-RSH-CAM on two of the defect's structures and on the perfect cell, with the atoms held. Those are the states that were stable in r²SCAN or might become so, and the hybrid hasn't tested any other charge. The valence-band top is the perfect cell's highest level, moved by r²SCAN's step from its k-point to the true top, and the gap of 3.0 eV is DD-RSH-CAM's by our DFT code. DD-RSH-CAM's share of exact exchange falls from 100% at short range to 18% at long range, which is the inverse of the crystal's electronic permittivity, and is half way between at 0.4 Å.", "As the Fermi level rises through the gap, the defect's charge goes from +2 to 0. (+2/0) lies 0.07 eV above the valence-band top and 2.89 eV below the conduction-band bottom. It takes more than one electron at once, and there the charge +1 lies at most 0.07 eV higher (which is what a free hole adds to the charge of 0), so the size of any negative U isn't known. No negative state was found to be stable in the gap.", "Counting from the valence-band top, the study from r²SCAN's energies, in HSE06's gap of 2.4 eV, has no level in the gap.", "At a charge of 0, it has 4 S at 2.50 to 2.53 Å, where Zn had 4 S at 2.33 to 2.37 Å. At a charge of +2, it has 4 S at 2.42 to 2.66 Å, where Zn had 4 S at 2.33 to 2.37 Å, and lies 0.6 Å off the site, and 2 S atoms have moved 0.9 to 1.0 Å off their sites, and two S have formed a bond of 2.12 Å.", "That near the valence-band top, and at so high a charge, (+2/0) may not lie in the gap at all, given the error of the correction for the cell's size."], "on_the_method": {"known_error": "This sort of defect wasn't checked systematically, but donors' levels deeper than 0.1 eV were 0.4 eV from measured ones on average, and anion vacancies' 0.2 eV."}}, "run_times": {"this_property": ["Our DFT code, r²SCAN DFPT permittivity and Born charges with their ground state (6 atoms, 120 k-points, 540-point k-mesh for the density and further k-points of its own for the field's response): 31 s on 16 vCPUs (AMD EPYC).", "Our DFT code, RPA@r²SCAN dielectric matrix at one q-point with its ground state (6 atoms, 9 k-points, 1,254 empty bands, 150 eV screening cutoff): 55 s on 16 vCPUs (Intel Xeon).", "Our DFT code, DD-RSH-CAM single point (6 atoms, 72 k-points): 26 s on 16 vCPUs (Intel Xeon).", "Our DFT code, r²SCAN single point (6 atoms, 64 k-points): 4 s on 4 vCPUs (Intel Xeon 6975P-C).", "Our DFT code, HSE06 single point (6 atoms, 72 k-points): 13 s on 16 vCPUs (AMD EPYC).", "Our DFT code, r²SCAN single point with band energies (6 atoms, 135 k-points, bands at 4 k-points): 7 s on 4 vCPUs (Intel Xeon 6975P-C).", "Our DFT code, r²SCAN DFPT Γ-point phonons, permittivity and Born charges with their ground state (6 atoms, 120 k-points, 540-point k-mesh for the density and further k-points of its own for the field's response): 2.2 min on 4 vCPUs (Intel Xeon 6975P-C).", "pydefect, finite-size charge corrections, 19 runs: 1 to 3 s each on 4 vCPUs (AMD EPYC), summing to 34 s.", "Its runs, timed or not, include those on the perfect crystal, and the semilocal search for the defect's structures."]}}